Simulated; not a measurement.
{"formula": "Sr5Nb4O15", "space_group": "P-3c1", "property": "the electronic and static permittivities, Born charges and optical vibrations at Γ", "method": {"name": "the dielectric response, starting from the crystal as relaxed in r²SCAN", "program": "our DFT code", "run_in": "r²SCAN", "as_run": ["Our DFT code calculated the response to a field and the vibrations at Γ by perturbation theory in r²SCAN, for the relaxed crystal."], "by_quantity": ["birefringence: r²SCAN, of the electrons alone, at long wavelengths; in size", "refractive index: r²SCAN, of the electrons alone, at long wavelengths"], "in_general": "Perturbation theory gives the electronic permittivity and, except in most magnets, the Born charges. Where it can't take the ground state's functional, another stands in. Harmonic vibrations give the ions' part. Against measurements, r²SCAN's electronic permittivity was typically 5% off (HSE06's 2%), at worst 31% high or 66% low, and the top frequency 3%. Across 120 crystals, r²SCAN's static permittivity was typically 4% off below 20, and 21% above. Our DFT code gives the electrons' response and force constants. A repeat uses VASP. Our own scripts take slopes where runs give only forces or Berry phases, impose symmetry and sum rules, find the modes, and apply Gonze and Lee's formulas."}, "notes": ["Our DFT code calculated the response to a field and the vibrations at Γ by perturbation theory in r²SCAN, for the relaxed crystal."], "structure": {"cell": {"a": 5.671, "c": 22.955}, "sites": [["Sr", "2a", 0, 0, 0.25], ["Sr", "4d", "1/3", "2/3", 0.0297], ["Sr", "4d", "1/3", "2/3", 0.3584], ["Nb", "4c", 0, 0, 0.0906], ["Nb", "4d", "1/3", "2/3", 0.1972], ["O", "6f", 0.4571, 0, 0.25], ["O", "12g", 0.1025, 0.3322, 0.4444], ["O", "12g", 0.12, 0.3321, 0.6539]], "relaxed_in": "r²SCAN", "starting_structure": "a measured one from the Crystallography Open Database"}, "values": {"electronic_permittivity": 4.49, "static_permittivity": 64.6, "refractive_index": 2.119, "birefringence": 0.139, "lowest_optical_vibration_at_Γ_in_cm⁻¹": 41, "highest_vibration_at_Γ_without_the_longitudinal_shift_in_cm⁻¹": 850, "highest_vibration_at_Γ_with_the_longitudinal_shift_in_cm⁻¹": 851}, "notes_on_the_results": {"notes": ["Electronic permittivity ε∞, with the ions held: 4.68 in the plane of a and b and 4.10 along c, with a mean of 4.49. Well below the gap and above the vibrations, the mean gives a refractive index of 2.119, and the birefringence is 0.139, with the lower index for a field along c.", "Born charges in e, as means over directions, with their range over an element's sites: Sr +2.37 to +2.93, Nb +5.91 to +7.26, O −2.94 to −2.37.", "Static permittivity, with the ions free and the cell held: 85.9 in the plane of a and b and 21.9 along c, with a mean of 64.6. Of the 60.1 that the ions add to the mean, 24.1 comes from the vibration at 67 cm⁻¹ (kinetic energy 60% O, 28% Sr and 12% Nb), 9.38 from that at 134 cm⁻¹ (60% Sr and 39% O) and 6.23 from that at 51 cm⁻¹ (44% Sr, 33% O and 24% Nb). The polar vibrations' mean frequency, weighted by what each adds and taken over inverse squares, is 81 cm⁻¹.", "Optical vibrations at Γ, without the longitudinal shift, run from 41 to 850 cm⁻¹, and number 141. The lowest one's kinetic energy is 34% Nb, 34% O and 32% Sr, and the highest one's 99% O. With the field that a long polar wave brings, the highest frequency in any direction is 851 cm⁻¹."]}, "run_times": {"this_calculation": ["Our DFT code, r²SCAN DFPT Γ-point phonons, permittivity and Born charges with their ground state (48 atoms, 16 k-points, further k-points of its own for the field's response): 2.8 min on 16 vCPUs (AMD EPYC).", "Our DFT code, r²SCAN DFPT Γ-point phonons with their ground state (48 atoms, 98 k-points): 5.6 min on 16 vCPUs (AMD EPYC).", "Together these used 2.2 vCPU-hours."]}}